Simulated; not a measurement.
{"formula": "C9H4FeN2O4", "space_group": "P2_1/c", "property": "one free layer's structure and bands, and the energy to peel it off the crystal", "method": {"name": "r²SCAN+rVV10, with HSE06 for the gap that is marked so", "program": "dft", "known_error": "Layers with moments or a Hubbard U are all but untested against measurement, and in our tests of r²SCAN+rVV10 on others its exfoliation energies lay within the wide scatter of measurements for three crystals and 35% under the one measurement for a fourth, the gaps of 11 monolayers were on average a fifth narrower than tunnelling spectra give on a substrate (which itself narrows them), and the ionisation energies of three dichalcogenides were within 0.15 eV of the usual values on a substrate, so that with the narrow gaps their affinities came out 0.4 to 0.6 eV too large, while wide-gap BN's ionisation energy was 1.5 eV too small. Those tests were all without HSE06."}, "notes": ["The layers touch through hydrogen atoms and may be held by hydrogen bonds, which hold none of the crystals in our tests.", "X lies along the layer's a, and Y along its b.", "The layer's values leave out spin–orbit coupling.", "The free layer keeps the order of spins that it has within the crystal, and no other was tried.", "The shortest contact between the crystal's layers is O–H.", "The layer was relaxed with about 14 Å of vacuum between its images, keeping its symmetry, and wasn't tested for distortions or unstable vibrations. Its cell is converged to about 0.3% by its stress, with any steps made between relaxations in fixed cells.", "The space group and the ground state are the bulk crystal's, as are the sizes of the errors in the later notes, though their warnings about the method hold for the layer too.", "The remaining notes are on the crystal's structure and ground state.", "Without a U, the gap in r²SCAN+rVV10 of a compound with moments on an open d shell can be several times too narrow.", "r²SCAN+rVV10 can choose the wrong magnetic order, or give one to a crystal that really has none."], "caution": "Some of these results are doubtful; see the notes after them.", "values": {"exfoliation_energy_meV_per_Å2": 28.0, "exfoliation_energy_meV_per_atom": 37, "layer_band_gap_eV": 1.09, "layer_gap_is_direct": null, "layer_least_direct_gap_eV": 1.11, "layer_least_direct_gap_at": "X", "layer_band_gap_hse06_eV": 3.14, "layer_ionisation_energy_eV": 3.96, "layer_electron_affinity_eV": 2.87, "layer_magnetic_order": "antiferromagnetic", "layer_thickness_between_outermost_nuclei_Å": 6.37, "layer_strain_when_freed_percent": {"least": -0.8, "greatest": -0.4}, "layer_spacing_in_the_crystal_Å": 7.4, "shortest_contact_between_layers_Å": 1.76}, "structure": {"free_layer": {"layer_group_in_its_standard_setting": "p2_1/b11", "cell": {"a": 5.913, "b": 17.517, "gamma": 90.0}, "columns": ["element", "x", "y", "height_Å", "moment_within_its_sphere_μB"], "atoms": [["Fe", 0.7189, 0.2048, -0.585, 3.33], ["Fe", 0.7811, 0.7048, -0.585, 3.33], ["Fe", 0.2189, 0.2952, 0.585, -3.33], ["Fe", 0.2811, 0.7952, 0.585, -3.33], ["C", 0.1621, 0.9454, -2.516, 0.0], ["C", 0.3379, 0.4454, -2.516, 0.0], ["C", 0.109, 0.0221, -2.358, 0.0], ["C", 0.391, 0.5221, -2.358, 0.0], ["C", 0.0889, 0.1481, -2.346, 0.0], ["C", 0.4111, 0.6481, -2.346, 0.0], ["C", 0.0651, 0.8096, -2.119, 0.0], ["C", 0.4349, 0.3096, -2.119, 0.0], ["C", 0.0082, 0.8927, -2.019, 0.0], ["C", 0.4918, 0.3927, -2.019, 0.0], ["C", 0.5916, 0.5467, -1.732, 0.0], ["C", 0.9084, 0.0467, -1.732, 0.0], ["C", 0.6961, 0.4166, -1.417, 0.0], ["C", 0.8039, 0.9166, -1.417, 0.0], ["C", 0.7469, 0.4936, -1.268, 0.0], ["C", 0.7531, 0.9936, -1.268, 0.0], ["C", 0.6303, 0.8595, -1.014, 0.01], ["C", 0.8697, 0.3595, -1.014, 0.01], ["C", 0.1303, 0.6405, 1.014, -0.01], ["C", 0.3697, 0.1405, 1.014, -0.01], ["C", 0.2469, 0.0064, 1.268, 0.0], ["C", 0.2531, 0.5064, 1.268, 0.0], ["C", 0.1961, 0.0834, 1.417, 0.0], ["C", 0.3039, 0.5834, 1.417, 0.0], ["C", 0.0916, 0.9533, 1.732, 0.0], ["C", 0.4084, 0.4533, 1.732, 0.0], ["C", 0.5082, 0.6073, 2.019, 0.0], ["C", 0.9919, 0.1073, 2.019, 0.0], ["C", 0.5651, 0.6904, 2.119, 0.0], ["C", 0.9349, 0.1904, 2.119, 0.0], ["C", 0.5889, 0.3519, 2.346, 0.0], ["C", 0.9111, 0.8519, 2.346, 0.0], ["C", 0.609, 0.4779, 2.358, 0.0], ["C", 0.891, 0.9779, 2.358, 0.0], ["C", 0.6621, 0.5546, 2.516, 0.0], ["C", 0.8379, 0.0546, 2.516, 0.0], ["O", 0.1125, 0.7802, -3.183, 0.0], ["O", 0.3875, 0.2803, -3.183, 0.0], ["O", 0.6273, 0.7952, -1.59, 0.01], ["O", 0.8727, 0.2952, -1.59, 0.01], ["O", 0.0659, 0.7714, -0.963, -0.01], ["O", 0.4341, 0.2714, -0.963, -0.01], ["O", 0.0107, 0.3788, -0.125, -0.02], ["O", 0.4893, 0.8789, -0.125, -0.02], ["O", 0.5107, 0.1212, 0.125, 0.02], ["O", 0.9893, 0.6212, 0.125, 0.02], ["O", 0.5659, 0.7286, 0.963, 0.01], ["O", 0.9341, 0.2286, 0.963, 0.01], ["O", 0.1273, 0.7048, 1.59, -0.01], ["O", 0.3727, 0.2048, 1.59, -0.01], ["O", 0.6125, 0.7198, 3.183, 0.0], ["O", 0.8875, 0.2197, 3.183, 0.0], ["N", 0.2177, 0.0883, -2.732, 0.0], ["N", 0.2823, 0.5883, -2.732, 0.0], ["N", 0.5983, 0.6261, -1.737, 0.02], ["N", 0.9016, 0.1261, -1.737, 0.02], ["N", 0.0983, 0.8739, 1.737, -0.02], ["N", 0.4017, 0.3739, 1.737, -0.02], ["N", 0.7177, 0.4117, 2.732, 0.0], ["N", 0.7823, 0.9116, 2.732, 0.0], ["H", 0.1299, 0.5934, -3.174, 0.0], ["H", 0.3701, 0.0934, -3.174, 0.0], ["H", 0.1837, 0.4263, -2.996, 0.0], ["H", 0.3163, 0.9263, -2.996, 0.0], ["H", 0.1391, 0.2063, -2.535, 0.0], ["H", 0.3609, 0.7063, -2.535, 0.0], ["H", 0.5958, 0.0118, -0.823, 0.0], ["H", 0.9042, 0.5118, -0.823, 0.0], ["H", 0.0958, 0.4882, 0.823, 0.0], ["H", 0.4042, 0.9882, 0.823, 0.0], ["H", 0.6391, 0.2937, 2.535, 0.0], ["H", 0.8609, 0.7937, 2.535, 0.0], ["H", 0.6837, 0.0737, 2.996, 0.0], ["H", 0.8163, 0.5737, 2.996, 0.0], ["H", 0.6299, 0.9066, 3.174, 0.0], ["H", 0.8701, 0.4066, 3.174, 0.0]], "relaxed_in": "r²SCAN+rVV10"}, "bulk_crystal": {"cell": {"a": 9.969, "b": 5.958, "c": 15.382, "beta": 121.98}, "sites": [["Fe", "4e", 0.0743, 0.2196, 0.3287], ["C", "4e", 0.1359, 0.5979, 0.4716], ["C", "4e", 0.1861, 0.0605, 0.7029], ["C", "4e", 0.2514, 0.6292, 0.8068], ["C", "4e", 0.3486, 0.0054, 0.79], ["C", "4e", 0.354, 0.0898, 0.0413], ["C", "4e", 0.378, 0.6984, 0.3444], ["C", "4e", 0.3839, 0.61, 0.5979], ["C", "4e", 0.4684, 0.1605, 0.8169], ["C", "4e", 0.4732, 0.2472, 0.0711], ["O", "4e", 0.0729, 0.0651, 0.7228], ["O", "4e", 0.1414, 0.6308, 0.713], ["O", "4e", 0.1618, 0.1034, 0.6175], ["O", "4e", 0.261, 0.0138, 0.3706], ["N", "4e", 0.1965, 0.0915, 0.9618], ["N", "4e", 0.2429, 0.7237, 0.5507], ["H", "4e", 0.0145, 0.6501, 0.4228], ["H", "4e", 0.2194, 0.6257, 0.0726], ["H", "4e", 0.4458, 0.1848, 0.2741], ["H", "4e", 0.45, 0.0951, 0.5309]], "relaxed_in": "r²SCAN+rVV10", "starting_structure": "a measured one from the Crystallography Open Database"}}, "ground_state": {"method": "r²SCAN+rVV10", "program": "dft", "energy_above_hull_meV_per_atom": 190, "magnetic_order": "antiferromagnetic"}, "notes_on_the_results": {"notes": ["The layer's gap comes out indirect, with its valence top at Γ and its conduction bottom at X, but by under 0.1 eV, too little for the method to settle.", "In HSE06, by the DFT code, at the same positions and without spin–orbit coupling, the layer's gap is 3.14 eV. The crystal's gap in HSE06 is 3.17 eV."]}, "run_times": {"this_property": ["r²SCAN+rVV10 single point, 19 runs (80 atoms, spin-polarised): from 69 s to 1.8 min (both of those: 32 k-points) on 16 vCPUs (AMD EPYC), summing to 28 min.", "r²SCAN+rVV10 relaxation in a fixed cell, 9 runs (80 atoms, spin-polarised): from 2.2 min (8 k-points, cell with vacuum, 9 steps) to 3.5 min (32 k-points, 9 steps) on 16 vCPUs (AMD EPYC), summing to 25 min.", "r²SCAN+rVV10 single point with band energies, 2 runs (80 atoms, 8 k-points, spin-polarised, cell with vacuum): 2.2 min (bands at 21 k-points) and 2.8 min (bands at 20 k-points) on 16 vCPUs (AMD EPYC).", "HSE06 single point with band energies, 2 runs (80 atoms, spin-polarised): 2.0 min (12 k-points, bands at 1 k-point) and 2.9 min (3 k-points, bands at 3 k-points, cell with vacuum) on 32 vCPUs (AMD EPYC).", "Together these used 18 vCPU-hours."]}}